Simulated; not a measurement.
{"formula": "SrNbSi2O7", "space_group": "C2", "property": "electric field gradients and quadrupole couplings", "method": {"name": "r²SCAN", "program": "dft", "known_error": "In our tests on 74 crystals, none a known magnet or with a U, 83 quadrupole couplings lay typically 10% from the measured ones, but small ones can be far off, and in four salts with nearly degenerate d orbitals Fe's Mössbauer splittings were mostly 1.6 to 3 times too large."}, "notes": ["The gradients are for atoms at rest. Vzz is the tensor's principal value of largest size. A coupling is the size of eQVzz/h, for the isotope's tabulated quadrupole moment Q (Stone, IAEA, INDC(NDS)-0833, 2021). A site's number counts its element's sites in the structure's order.", "The gradients are those of the magnetic state, whose order, uneven filling of the orbitals or slight distortion can give a site a gradient or an asymmetry that the structure's symmetry forbids. Where it makes a site's atoms differ, the largest is given. An NQR line leaves out the hyperfine field of that order, which would split it.", "The remaining notes are on the crystal's structure and ground state.", "r²SCAN can choose the wrong magnetic order, or give one to a crystal that really has none."], "caution": "Some of these results are doubtful; see the notes after them.", "values": {"sites": {"Sr": {"Vzz_1e21_V_per_m2": 10.3, "asymmetry": 0.84, "isotope": "87Sr", "quadrupole_coupling_size_MHz": 76.0, "highest_NQR_line_MHz": 11.9}, "Nb": {"Vzz_1e21_V_per_m2": 4.93, "asymmetry": 0.07, "Vzz_axis": "at 29° to its shortest bond (to O)", "isotope": "93Nb", "quadrupole_coupling_size_MHz": 38.1, "highest_NQR_line_MHz": 6.35}, "Si": {"Vzz_1e21_V_per_m2": -3.33, "asymmetry": 0.42}, "O1": {"Vzz_1e21_V_per_m2": 7.73, "asymmetry": 0.33, "isotope": "17O", "quadrupole_coupling_size_MHz": 4.79, "highest_NQR_line_MHz": 1.41}, "O2": {"Vzz_1e21_V_per_m2": 6.62, "asymmetry": 0.36, "isotope": "17O", "quadrupole_coupling_size_MHz": 4.1, "highest_NQR_line_MHz": 1.2}, "O3": {"Vzz_1e21_V_per_m2": 6.71, "asymmetry": 0.59, "isotope": "17O", "quadrupole_coupling_size_MHz": 4.15, "highest_NQR_line_MHz": 1.18}, "O4": {"Vzz_1e21_V_per_m2": 5.1, "asymmetry": 0.2, "isotope": "17O", "quadrupole_coupling_size_MHz": 3.15, "highest_NQR_line_MHz": 0.939}}}, "structure": {"cell": {"a": 6.96, "b": 8.612, "c": 4.672, "beta": 98.6}, "sites": [["Sr", "2a", 0, 0, 0], ["Nb", "2a", 0, 0.6016, 0], ["Si", "4c", 0.2109, 0.2758, 0.4279], ["O", "2b", 0, 0.2056, 0.5], ["O", "4c", 0.1387, 0.7821, 0.2772], ["O", "4c", 0.1763, 0.4358, 0.2456], ["O", "4c", 0.2134, 0.6403, 0.7779]], "relaxed_in": "r²SCAN", "starting_structure": "a calculated one from the Alexandria database"}, "ground_state": {"method": "r²SCAN", "program": "dft", "energy_above_hull_meV_per_atom": 65, "magnetic_order": "ferromagnetic", "kind_of_order_is_decided_in_this_method": false}, "notes_on_the_results": {"notes": ["By Löwdin's projections, Nb's d orbitals hold 3.11 electrons, and dxy + dx²−y² − (dxz + dyz)/2 − dz² is +0.44, with z along the axis of Vzz. These counts move charge from anions to cations, so they compare only between sites with like neighbours, and to about 0.03 electron. A positive imbalance makes Vzz more positive, but uneven p orbitals, which aren't counted, often outweigh it.", "Where the asymmetry is near 1, Vzz's sign and axis say little.", "The remaining notes are on the crystal's structure and ground state.", "The magnetic order is undecided, since the lowest states are too close to rank with confidence.", "The gap depends on the order: in r²SCAN and on the same k-points, another state, with opposed spins and no net moment, has a gap that is 0.08 eV wider.", "Without a U, the gap in r²SCAN of a compound with moments on an open d shell can be several times too narrow."]}, "run_times": {"this_property": ["r²SCAN single point with electric field gradients (11 atoms, 288 k-points, spin-polarised): 22 s on 16 vCPUs (AMD EPYC).", "r²SCAN single point (11 atoms, 288 k-points, spin-polarised): 23 s on 16 vCPUs (AMD EPYC).", "Together these used 12 vCPU-minutes."]}}